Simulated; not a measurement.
{"material": "amorphous Zr₆₃B₂₂Au₁₅", "family": "amorphous metals", "design": {"base": "Zr", "second": "Au", "second_percent": 15, "third": "B", "third_percent": 22, "fourth": null, "fourth_percent": 0}, "nominal_atomic_percent": {"Au": 15.0, "B": 22.0, "Zr": 63.0}, "method": "One cell of this glass, which learned potentials quenched from the melt and DFT then relaxed. One cell's values scatter about the glass's. So fast a quench leaves more disorder than a real glass has, and the composition may really crystallise or unmix. VASP then calculated the cells in r²SCAN at one k-point, without spin. A cell counts as relaxed if no force is over 0.15 eV/Å. For the moduli, our DFT code relaxed the atoms of this cell further, to a tolerance of 0.01 eV/Å, in r²SCAN at one k-point, at VASP's volume and with spin treated as in VASP. No atom moved by more than 0.15 Å. Our DFT code then relaxed the atoms again under each of six strains, at ±1%. A cell gives no moduli if an atom then moves by over 0.15 Å. One k-point is coarse for a metal, so a finer mesh could move the moduli either way. The moduli are Voigt's averages, an upper bound. Neighbours are counted within the mean of their solid-angle shells (but within 0.4 Å of the sum of their covalent radii for a pair of B or P with B, Si, P or Ge), and their means are over the atoms. The mean bond length averages each kind of bond's median. The formation energy is from the elements' crystals and molecules, whose runs had their own cutoff and k-meshes, with no correction.", "check_against_measurements": {"summary": "Against measurements on amorphous metals, this method's mean error, and its root-mean-square error in a change, were: density 3% high and 9% (31 cases); Young's modulus 9% low and 17% (58 cases, and 2 with no value). Over amorphous materials of all sorts, they were 1% high and 2% for 50 bond lengths, and 1% high and 13% for 53 coordination numbers. No formation energy or thermal conductivity was compared. Magnetisations were compared almost only for alloys rich in Fe, Co and Ni. The spins start parallel, so a dilute alloy can keep a moment here and really be no ferromagnet, as Co₄₅Y₅₅ did, with 0.12 T. Moduli for which DFT relaxed the atoms under strain, as here, weren't compared with measurements. In those that were, a learned potential proposed how the atoms shift, which relaxes them less fully, and so gives stiffer values. So this record's method is probably further below measured moduli, on average, than that comparison shows.", "properties": {"density": {"bar": "missed, with an error in a change of 9%, against a bar of 5.5% and 80% for predicting no change", "least_change_taken_as_resolved": "10%"}, "Young's modulus": {"bar": "unchecked", "least_change_taken_as_resolved": "22%"}}}, "atoms_in_the_cell": {"Au": 15, "B": 23, "Zr": 64}, "density_g_per_cm3": 7.965, "youngs_modulus_gpa": 79.227, "mean_coordination": 11.647, "mean_bond_length_angstrom": 2.955, "formation_energy_ev_per_atom": -0.329, "bulk_modulus_gpa": 117.083, "shear_modulus_gpa": 28.556, "failures": [], "structure_from_the_learned_potential": {"cubic_cell_side_angstrom": 12.358, "positions_angstrom": {"Au": [[1.935, 5.089, 10.607], [6.212, 6.193, 1.837], [0.323, 10.692, 7.389], [5.109, 1.844, 11.217], [7.618, 1.892, 7.273], [3.706, 4.058, 4.819], [10.565, 0.736, 10.063], [0.744, 4.06, 3.11], [8.628, 9.274, 0.977], [8.753, 1.774, 4.601], [4.678, 2.153, 6.759], [2.224, 12.082, 9.05], [4.444, 10.157, 1.125], [4.267, 9.623, 10.781], [4.55, 10.468, 5.984]], "B": [[8.747, 6.508, 5.222], [2.371, 0.288, 1.594], [8.656, 3.778, 0.533], [1.074, 12.241, 2.652], [1.062, 7.981, 0.655], [1.247, 1.131, 10.697], [11.873, 11.488, 2.349], [4.217, 2.88, 2.441], [7.754, 5.406, 8.429], [8.517, 10.537, 6.797], [0.101, 1.093, 5.736], [7.134, 0.442, 3.52], [11.436, 10.912, 0.772], [12.246, 7.711, 4.792], [11.319, 8.307, 9.81], [9.158, 6.233, 9.017], [3.345, 6.759, 5.176], [10.218, 7.626, 8.59], [6.282, 5.741, 7.518], [2.554, 7.087, 6.752], [2.894, 7.17, 8.402], [10.492, 12.23, 1.622], [9.722, 4.128, 11.56]], "Zr": [[2.621, 0.039, 6.332], [5.985, 2.59, 4.084], [7.015, 9.287, 5.233], [6.16, 3.549, 1.04], [3.356, 7.528, 0.449], [4.981, 0.761, 1.788], [3.774, 5.058, 7.424], [3.573, 5.193, 2.433], [0.533, 4.528, 8.252], [6.493, 9.887, 8.609], [10.491, 5.883, 6.874], [9.55, 3.574, 8.877], [10.177, 0.075, 6.406], [8.754, 8.341, 10.451], [1.583, 7.468, 2.932], [11.283, 8.542, 12.171], [6.031, 5.926, 4.843], [2.317, 1.726, 3.529], [1.394, 10.248, 1.207], [5.25, 7.005, 9.524], [9.35, 11.225, 3.708], [8.2, 12.236, 8.987], [4.591, 8.183, 3.426], [11.399, 1.334, 3.471], [4.512, 4.872, 11.401], [8.3, 7.77, 3.281], [11.057, 3.196, 5.853], [8.471, 4.376, 3.082], [0.07, 1.319, 8.192], [8.452, 1.334, 1.732], [6.387, 11.562, 11.539], [10.867, 6.01, 3.673], [4.878, 7.8, 6.764], [8.135, 2.144, 11.216], [6.169, 3.609, 8.976], [3.301, 11.142, 3.563], [9.447, 11.432, 11.943], [12.118, 3.087, 10.851], [9.454, 6.23, 0.823], [5.117, 0.255, 8.76], [2.872, 2.503, 9.448], [7.968, 7.565, 7.343], [2.681, 2.712, 0.49], [2.005, 8.914, 5.38], [10.316, 8.846, 5.696], [1.074, 5.686, 5.396], [0.102, 10.897, 10.601], [10.959, 3.519, 1.275], [0.193, 11.146, 4.629], [11.308, 8.951, 2.721], [3.051, 9.563, 8.327], [3.081, 12.139, 11.667], [11.033, 5.975, 10.421], [6.35, 8.142, 12.353], [0.652, 5.687, 0.668], [7.738, 5.383, 10.917], [7.99, 4.379, 6.17], [1.503, 7.882, 10.564], [10.178, 10.084, 8.558], [1.788, 2.771, 6.355], [0.37, 7.832, 7.782], [6.713, 12.142, 5.785], [6.718, 10.71, 2.536], [0.17, 0.746, 0.523]]}}, "structure_relaxed_by_dft": {"cubic_cell_side_angstrom": 12.353, "positions_angstrom": {"Au": [[1.942, 5.069, 10.879], [6.231, 6.245, 1.809], [0.402, 10.743, 7.362], [5.073, 1.829, 11.349], [7.758, 1.868, 7.444], [3.631, 3.912, 4.773], [10.438, 0.774, 9.961], [0.753, 3.953, 2.949], [8.658, 9.231, 0.922], [8.726, 1.762, 4.652], [4.77, 2.175, 6.785], [2.275, 12.244, 9.031], [4.442, 10.15, 1.149], [4.308, 9.584, 10.809], [4.575, 10.413, 6.012]], "B": [[8.761, 6.537, 5.207], [2.382, 0.306, 1.619], [8.621, 3.737, 0.546], [1.082, 12.186, 2.663], [0.987, 8.012, 0.662], [1.256, 1.179, 10.716], [11.856, 11.503, 2.335], [4.207, 2.907, 2.563], [7.658, 5.481, 8.483], [8.514, 10.497, 6.63], [0.22, 1.115, 5.762], [7.137, 0.381, 3.595], [11.4, 10.965, 0.749], [12.256, 7.622, 4.791], [11.331, 8.357, 9.762], [9.163, 6.218, 8.927], [3.365, 6.595, 5.076], [10.192, 7.613, 8.597], [6.259, 5.749, 7.479], [2.462, 6.714, 6.679], [2.804, 7.312, 8.191], [10.467, 12.339, 1.637], [9.715, 4.096, 11.573]], "Zr": [[2.678, 0.03, 6.321], [6.016, 2.564, 4.155], [6.959, 9.294, 5.107], [6.157, 3.602, 1.13], [3.3, 7.498, 0.435], [4.923, 0.787, 1.846], [3.92, 4.962, 7.391], [3.592, 5.261, 2.499], [0.848, 4.877, 8.304], [6.347, 9.837, 8.591], [10.594, 5.923, 6.798], [9.584, 3.645, 8.866], [10.195, 0.143, 6.407], [8.691, 8.44, 10.337], [1.619, 7.559, 2.947], [11.204, 8.571, 12.104], [6.008, 5.836, 4.835], [2.246, 1.663, 3.625], [1.398, 10.248, 1.183], [5.281, 6.987, 9.476], [9.342, 11.233, 3.682], [8.131, 11.995, 8.993], [4.604, 8.141, 3.418], [11.35, 1.281, 3.521], [4.584, 4.893, 11.43], [8.304, 7.754, 3.228], [11.095, 3.19, 5.885], [8.486, 4.277, 3.125], [0.069, 1.321, 8.243], [8.359, 1.359, 1.741], [6.352, 11.563, 11.577], [10.854, 5.977, 3.63], [4.82, 7.714, 6.722], [8.101, 2.161, 11.165], [6.223, 3.658, 9.048], [3.324, 11.076, 3.591], [9.395, 11.498, 11.98], [12.086, 3.071, 10.8], [9.371, 6.182, 0.836], [5.166, 0.355, 8.832], [2.894, 2.634, 9.606], [7.964, 7.593, 7.308], [2.717, 2.768, 0.604], [2.066, 8.795, 5.488], [10.283, 8.798, 5.499], [1.078, 5.523, 5.23], [12.344, 10.915, 10.49], [10.886, 3.426, 1.31], [0.214, 11.098, 4.636], [11.288, 8.929, 2.615], [3.085, 9.695, 8.405], [3.021, 12.08, 11.668], [11.028, 6.01, 10.386], [6.371, 8.166, 12.297], [0.466, 5.752, 0.73], [7.776, 5.443, 10.912], [8.003, 4.396, 6.243], [1.465, 7.883, 10.527], [10.195, 10.015, 8.342], [1.874, 2.751, 6.534], [0.348, 7.905, 7.74], [6.697, 12.155, 5.886], [6.788, 10.727, 2.391], [0.202, 0.772, 0.534]]}}, "run_times": ["tight r²SCAN relaxation in our DFT code, 6 runs (98 to 102 atoms): 46 to 158 s each on 16 vCPUs (AMD EPYC, Intel Xeon).", "r²SCAN relaxations in our DFT code at a strain of each sign, 23 runs (98 to 102 atoms): 66 to 230 s each on 16 vCPUs (AMD EPYC, Intel Xeon)."]}